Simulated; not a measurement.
{"fragment": "H2", "formula": "H2", "covered_by": "Si*, 21 in the cell, or 16.9 a nm²", "face": "tetragonal MoSi₂(112)", "about": "Part of a network of reactions for the thermal atomic layer deposition of MoSi2 on itself. The slab was cut from the crystal at rev-vdW-DF2's lattice (a = 3.215, c = 7.867 Å), and is 8.3 Å thick, with its lowest 57% of atoms held and Si outermost. In rev-vdW-DF2 it had the lowest surface energy of 19 endings of 9 low-index faces that aren't polar, each in its smallest cell, at chemical potentials midway between those of the film's equilibria with its two neighbouring solids. In rev-vdW-DF2's tests of this slab with Cl, CO and an adatom, a finer k-mesh than the energies' moved an energy of adsorption by up to 0.02 eV (1.8%), a wider cell (where the site was the same) by 0.03 eV (2.3%), and more held layers by 0.09 eV (7.4%), where the percentages are of those energies' mean size. Its outer atoms shift off their symmetric places, in patterns that lie within 0.02 eV a cell of one another. The film is taken to be this form of the crystal, though it may grow in another, or be amorphous.", "method": "Plane-wave PAW DFT in our DFT code. rev-vdW-DF2 made the structures and vibrations, from starts that learned potentials proposed, and r²SCAN+rVV10, optB88-vdW and RPBE are single points on those structures. optB88-vdW is close kin to rev-vdW-DF2, so their agreement shows little. RPBE has no dispersion, so it binds large fragments too weakly, to the slab and to each other. A star marks what is adsorbed. Energies are electronic, with no zero-point energy unless they say so. PET-MAD ran with D3 dispersion. The slab is Mo24Si60, with its lowest 48 atoms held, in a cell of 1.24 nm² by 27.5 Å, with a dipole correction. Its k-mesh is 2×2 shifted for structures and 3×3 for energies, which are extrapolated from a Gaussian smearing of 0.2 eV. Each energy had a search for lower electronic states. rev-vdW-DF2's also tested for a magnet, and the other methods have spin only where it found one. In a bond or a structure the slab's atoms are marked (s) and the layer's (l), and z is from the slab's highest atom under the layer alone. Atoms count as bonded within 1.22 times the sum of their covalent radii plus 0.1 Å, and hollows of different stacking aren't told apart. Wavenumbers are with the slab held still, so by the reduced mass the stretch of a bond to one of its atoms is too low, by up to about half where that atom is much the lighter. The layer is held still too, so the stretch of a heavy atom's bond to one of its light atoms can be several times too low. The layer serves as the surface. Its atoms stay near their places in the lowest arrangement found in which all touch the slab, and none of the slab's moves by over about 1.8 Å. Each energy is taken against that layer alone. Whatever the equation names is added to the whole layer. Whether such a layer would form, or last at a process's temperature, isn't tested here.", "the_layer_alone_in_rev-vdW-DF2": {"copies_by_their_bonds": {"Si to 1 Si": 10, "Si to 1 Mo and 2 Si": 5, "Si to 1 Mo and 3 Si": 2, "no bond to the slab": 2, "Si to 1 Mo and 1 Si": 1, "Si to 1 Mo and 4 Si": 1}, "contacts_of_bonding_length_between_copies": {"Si–Si": 33}, "it_rebuilds_the_face": "It moves atoms of the slab by up to about 1.6 Å."}, "known_errors": ["Against 9 binding energies of H, O and small molecules on Ru, Rh and Ir, derived from measurements, the mean absolute error was 0.33 eV (29% of the mean size) in rev-vdW-DF2, 0.49 (43%) in r²SCAN+rVV10, 0.33 (29%) in optB88-vdW and 0.29 (25%) in RPBE. In rev-vdW-DF2, all of them were too strong. RPBE's error is mostly that of NH₃ and two alkanes, which it binds too weakly or not at all. In rev-vdW-DF2, 7 differences between them of over 0.2 eV (0.61 on average) were 25% off, and 100% had the right sign. So rev-vdW-DF2 missed our pass mark (0.2 eV and 25%, with differences under 50% off and 85% right in sign). Trends between faces are barely tested. No measured case had a halogen, a precursor or a large ligand, or was on Mo or a compound.", "That check is of clean faces. Among spectators only two values were checked, water's binding among O on Ru and CO's barrier to burning among O on Rh (with 0.44 of a layer, against the measured 0.5), and the mean absolute error was 0.18 eV (20% of the mean size) in rev-vdW-DF2, 0.33 (37%) in r²SCAN+rVV10, 0.18 (21%) in optB88-vdW and 0.27 (30%) in RPBE. These are too few for a pass.", "A lower arrangement may exist. A fragment that is no step's reactant has seldom had such a start.", "Of 161 random states and tops on covered faces, a search twice as long from another seed found one lower by over 0.1 eV for 29 (18%), by 1.12 eV at most, and only a higher one for 25. It found one for 1 of the 2 that had none.", "In 14 random cases with no spin in the narrower cells, VASP's r²SCAN+rVV10 gave the saddles' heights over their two ends within 0.008 eV of this program's on average (1.0% of their mean size), and 0.04 eV at worst."], "search": "The learned potential PET-MAD relaxed 40 starts, and then 16 changes to the lowest. The starts brought the free molecule down onto the layer, so a lower form may lie behind a barrier. Another learned potential relaxed the lowest again, with more starts. DFT relaxed 5 of the proposed structures.", "reaction": "H2(g) → H2*", "its_energy_eV": {"covered": {"rev-vdW-DF2": -0.08, "r²SCAN+rVV10": -0.08, "optB88-vdW": -0.1, "RPBE": 0.04, "range": "0.14 eV, of values near zero (0.02 eV without RPBE)", "signs": "differ, but only by RPBE's"}, "clean": {"rev-vdW-DF2": -0.06, "r²SCAN+rVV10": -0.06, "optB88-vdW": -0.08, "RPBE": 0.02}}, "rise_from_the_clean_face_eV": {"rev-vdW-DF2": -0.02, "r²SCAN+rVV10": -0.02, "optB88-vdW": -0.02, "RPBE": 0.02, "range": "0.04 eV, of values near zero (0.00 eV without RPBE)", "signs": "too near zero to tell"}, "in_rev-vdW-DF2": {"bonded": "no bond to the slab", "bonded_on_the_clean_face": "no bond to the slab", "bonds_to_the_slab_Å": "none, and the nearest contact is 3.25 Å", "own_bonds_Å": {"H1–H2": 0.75}, "bader_charge_e": -0.02, "bader_charges_e": {"H1": -0.01, "H2": -0.01}, "work_function_eV": {"the_layer_alone": 4.62, "with_it": 4.62}, "wavenumbers_cm-1": "108 145 176 180 217 4229", "structure_Å": "H1 0.00 0.00 4.33; H2 -0.23 -0.67 4.58"}, "doubts": ["Some of these results are doubtful; see the notes after them."], "notes_on_the_results": {"doubts": ["H2* moves distant atoms of the slab or the layer by up to 0.57 Å, so its energy may include a change of the face itself."]}, "run_times": ["a search for a fragment's layers with the learned potential PET-MAD (113 atoms): 2,237 s on 16 vCPUs (AMD EPYC).", "anneals by molecular dynamics, and relaxations with a learned potential, and not DFT (105 atoms): 147 s on one shared H100.", "relaxations with a learned potential, and not DFT, 2 runs (105 to 107 atoms): 1 to 8 s each on one shared H100.", "rev-vdW-DF2 relaxation of a slab in our DFT code, 10 runs (105 to 107 atoms): 74 to 1,222 s each on 16 vCPUs (AMD EPYC, Intel Xeon).", "rev-vdW-DF2 single point on a slab in our DFT code, with a search for lower electronic states, 6 runs (105 to 107 atoms): 18 to 662 s each on 16 vCPUs (AMD EPYC, Intel Xeon).", "a search for a fragment's poses with the learned potential PET-MAD (107 atoms): 169 s on 16 vCPUs (Intel Xeon).", "r²SCAN+rVV10 single point on a slab in our DFT code, with a search for lower electronic states, 3 runs (105 to 107 atoms): 109 to 304 s each on 16 vCPUs (AMD EPYC, Intel Xeon).", "optB88-vdW single point on a slab in our DFT code, with a search for lower electronic states, 3 runs (105 to 107 atoms): 37 to 181 s each on 16 vCPUs (AMD EPYC, Intel Xeon).", "RPBE single point on a slab in our DFT code, with a search for lower electronic states, 3 runs (105 to 107 atoms): 30 to 45 s each on 16 vCPUs (AMD EPYC, Intel Xeon).", "rev-vdW-DF2 force constants of an adsorbate by finite differences in our DFT code (107 atoms): 466 s on 16 vCPUs (Intel Xeon)."]}